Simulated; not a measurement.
{"material": "amorphous Hf₀.₈B₀.₂O₁.₃₈N₀.₃₅ on GaN", "family": "amorphous insulators on GaN and silicon carbide", "design": {"channel": "GaN", "host": "Hf", "guest": "B", "share": 0.2, "nitrogen": 0.2}, "what": "one cell of amorphous Hf₀.₈B₀.₂O₁.₃₈N₀.₃₅", "formula": "Hf32B8N14O55", "method": "Quenched from the melt with the learned potential PET-MAD, which also gave the vibrations, and relaxed with its cell in r²SCAN (our DFT code). The gap with vibrations is from one snapshot, so its difference from the gap at rest is noisy. A gap is at Γ. It passes over one filled level for every 20 anions, and up to as many empty ones that are spread over fewer than ten atoms. The optical permittivity is from r²SCAN in VASP.", "check_against_measurements": {"summary": "Barriers for holes were compared with 18 photoemission values from three groups, mostly of simple oxides on GaN. A change of insulator within one group's values was 0.63 eV off, against 1.03 eV for predicting no change, but among the metal oxides alone it was hardly better than predicting no change. Barriers for electrons failed the same check (1.6 eV off, no better than no change), and oxynitrides, the interface's own dipole and the other properties are unchecked.", "properties": {"barrier for holes": {"bar": "missed, with an error in a change of 0.63 eV, where 0.5 was allowed and predicting no change gives 1.03", "least_change_taken_as_resolved": "0.65 eV"}}, "failed": {"barrier for electrons": "an error in a change of 1.63 eV, against a bar of 0.50 and 1.60 for predicting no change"}}, "known_limit": "Against 12 measured cases on GaN and SiC, ten of this method's conduction edges were within about 0.8 eV, as often high as low. MgO's was about 3 eV too low, and that of an oxide of Al and Ti 1.5 eV too high. So a change in the barrier for electrons between insulators was no better than predicting none.", "caveats": ["By our own rule, a cell is partly crystallised if its cations' strongest Bragg peak is over half a perfect crystal's. Glassy ones have 0.15 to 0.4 of it, and some lie between.", "The hybrid's gaps of these glasses can miss those of real films by about 2 eV either way. Silica's is 9.9 eV against a measured 8.9 (Afanas'ev and Stesmans, 2000), and MgO's barriers on GaN are 2.3 eV for holes and 0.1 for electrons, against a measured 1.2 and 2.8 (Supardan and colleagues, 2019)."], "quench_ps": 14.1, "partly_crystallised": false, "density_g_cm3": 8.682, "optical_permittivity_zz": 4.52, "gap_ev": {"r2scan": 3.776, "hse06": 4.697, "dielectric_dependent_pbe0": 5.201, "dielectric_dependent_pbe0_with_vibrations": 4.961}, "cations": {"B": {"anions_around": 3.0, "median_bond_angstrom": 1.407}, "Hf": {"anions_around": 6.438, "median_bond_angstrom": 2.135}}, "largest_force_left_ev_angstrom": 0.037, "structure_from_learned_potential": {"lattice_angstrom": [[10.953, 0.0, 0.0], [0.0, 10.953, 0.0], [0.0, 0.0, 10.953]], "sites_fractional": [["O", 0.7123, 0.3988, 0.2377], ["O", 0.9582, 0.1936, 0.6996], ["O", 0.2911, 0.7273, 0.7818], ["O", 0.1471, 0.534, 0.8611], ["N", 0.3356, 0.9313, 0.5543], ["O", 0.8147, 0.9436, 0.342], ["Hf", 0.7584, 0.994, 0.5451], ["Hf", 0.0833, 0.262, 0.1599], ["Hf", 0.8049, 0.2844, 0.6223], ["O", 0.9403, 0.135, 0.2084], ["Hf", 0.0753, 0.158, 0.8434], ["O", 0.7617, 0.2655, 0.8269], ["N", 0.2184, 0.3232, 0.2914], ["Hf", 0.2216, 0.6796, 0.9643], ["Hf", 0.3249, 0.3211, 0.6137], ["O", 0.8179, 0.2941, 0.0981], ["Hf", 0.675, 0.6117, 0.9942], ["Hf", 0.3246, 0.4623, 0.1996], ["N", 0.8084, 0.7817, 0.4919], ["O", 0.3844, 0.1817, 0.5027], ["B", 0.9236, 0.6786, 0.9522], ["Hf", 0.2854, 0.9699, 0.1283], ["Hf", 0.8085, 0.2391, 0.2981], ["O", 0.9742, 0.3404, 0.2934], ["N", 0.2379, 0.7541, 0.4379], ["N", 0.4701, 0.6583, 0.6044], ["Hf", 0.9226, 0.8112, 0.701], ["O", 0.162, 0.0624, 0.7014], ["O", 0.4292, 0.9677, 0.78], ["N", 0.8569, 0.5719, 0.9726], ["B", 0.8681, 0.8381, 0.3927], ["O", 0.1445, 0.0302, 0.9621], ["O", 0.5878, 0.0701, 0.4277], ["O", 0.4355, 0.3166, 0.9614], ["Hf", 0.5811, 0.4316, 0.3703], ["O", 0.349, 0.9075, 0.3233], ["B", 0.3049, 0.8645, 0.4492], ["N", 0.6839, 0.1293, 0.6566], ["O", 0.7715, 0.9219, 0.7265], ["B", 0.46, 0.8591, 0.2771], ["N", 0.6539, 0.1153, 0.2153], ["O", 0.403, 0.4412, 0.7525], ["O", 0.4714, 0.3497, 0.2159], ["Hf", 0.0999, 0.415, 0.4156], ["Hf", 0.4896, 0.0617, 0.6001], ["Hf", 0.4472, 0.6272, 0.7836], ["B", 0.575, 0.6855, 0.2425], ["O", 0.8726, 0.1558, 0.4747], ["O", 0.3116, 0.8441, 0.9862], ["O", 0.8909, 0.9118, 0.1157], ["Hf", 0.0445, 0.1063, 0.5605], ["N", 0.9829, 0.6508, 0.637], ["Hf", 0.2623, 0.905, 0.7225], ["Hf", 0.0088, 0.9041, 0.9701], ["O", 0.3659, 0.5636, 0.9576], ["O", 0.9184, 0.0499, 0.8934], ["O", 0.023, 0.2847, 0.973], ["O", 0.5446, 0.7398, 0.9028], ["O", 0.6859, 0.5708, 0.4251], ["O", 0.7335, 0.6174, 0.6489], ["O", 0.7043, 0.3107, 0.4441], ["O", 0.5971, 0.1568, 0.9288], ["Hf", 0.133, 0.6997, 0.2951], ["B", 0.5611, 0.1011, 0.3108], ["O", 0.2327, 0.6346, 0.1452], ["O", 0.5954, 0.9027, 0.5751], ["O", 0.4779, 0.8946, 0.1567], ["O", 0.9399, 0.4167, 0.535], ["O", 0.6635, 0.4064, 0.6623], ["Hf", 0.0577, 0.5016, 0.7014], ["O", 0.079, 0.855, 0.7941], ["B", 0.7228, 0.3761, 0.1159], ["Hf", 0.2651, 0.1599, 0.3611], ["O", 0.6184, 0.5374, 0.8161], ["O", 0.9503, 0.9521, 0.5823], ["Hf", 0.7133, 0.9117, 0.1616], ["O", 0.4271, 0.4297, 0.4797], ["O", 0.2366, 0.5398, 0.3454], ["O", 0.161, 0.2501, 0.5118], ["O", 0.1304, 0.8615, 0.1652], ["Hf", 0.4891, 0.9126, 0.9447], ["O", 0.2003, 0.2925, 0.7756], ["N", 0.5419, 0.7798, 0.338], ["Hf", 0.508, 0.2013, 0.0965], ["N", 0.178, 0.1032, 0.1949], ["Hf", 0.7417, 0.0704, 0.8378], ["O", 0.982, 0.8143, 0.3445], ["O", 0.8734, 0.7768, 0.8875], ["O", 0.0372, 0.7105, 0.0013], ["O", 0.4393, 0.1226, 0.2692], ["O", 0.1218, 0.0349, 0.408], ["Hf", 0.6128, 0.7325, 0.5123], ["Hf", 0.5684, 0.3142, 0.8258], ["Hf", 0.2823, 0.401, 0.9008], ["Hf", 0.862, 0.3848, 0.9341], ["O", 0.4551, 0.2182, 0.713], ["B", 0.6769, 0.5236, 0.704], ["N", 0.6625, 0.4234, 0.0128], ["O", 0.2174, 0.382, 0.0714], ["O", 0.5054, 0.5768, 0.2489], ["O", 0.6701, 0.9467, 0.9847], ["O", 0.909, 0.4169, 0.7612], ["Hf", 0.0207, 0.9843, 0.2586], ["Hf", 0.8687, 0.5941, 0.4981], ["O", 0.4003, 0.0698, 0.0257], ["N", 0.2019, 0.4787, 0.5813], ["Hf", 0.3241, 0.595, 0.5058], ["N", 0.6659, 0.7194, 0.1532], ["O", 0.0072, 0.581, 0.3677]]}, "structure_after_r2scan": {"lattice_angstrom": [[10.552, -0.171, -0.096], [-0.171, 11.212, -0.008], [-0.096, -0.008, 11.116]], "sites_fractional": [["O", 0.7164, 0.3892, 0.2358], ["O", 0.9557, 0.198, 0.6884], ["O", 0.3227, 0.7673, 0.8249], ["O", 0.1584, 0.5511, 0.8534], ["N", 0.3212, 0.9307, 0.5677], ["O", 0.8024, 0.932, 0.3352], ["Hf", 0.7513, 0.9941, 0.5371], ["Hf", 0.0687, 0.2588, 0.1544], ["Hf", 0.7987, 0.2875, 0.6205], ["O", 0.9355, 0.1296, 0.2174], ["Hf", 0.073, 0.1636, 0.8296], ["O", 0.7562, 0.2671, 0.8172], ["N", 0.2075, 0.3248, 0.2839], ["Hf", 0.2315, 0.6834, 0.9835], ["Hf", 0.3255, 0.3249, 0.6132], ["O", 0.8398, 0.3017, 0.0955], ["Hf", 0.6755, 0.6061, 0.0066], ["Hf", 0.3216, 0.4599, 0.1981], ["N", 0.8096, 0.779, 0.4921], ["O", 0.3814, 0.1841, 0.501], ["B", 0.9264, 0.6831, 0.9431], ["Hf", 0.3163, 0.9669, 0.1662], ["Hf", 0.8046, 0.232, 0.3046], ["O", 0.9676, 0.3374, 0.2949], ["N", 0.236, 0.7487, 0.4479], ["N", 0.4646, 0.6611, 0.6209], ["Hf", 0.905, 0.804, 0.6822], ["O", 0.1673, 0.0801, 0.6903], ["O", 0.4391, 0.9833, 0.7798], ["N", 0.8635, 0.5752, 0.9737], ["B", 0.8632, 0.8343, 0.389], ["O", 0.1492, 0.0202, 0.9219], ["O", 0.5869, 0.0727, 0.4213], ["O", 0.4206, 0.3104, 0.9635], ["Hf", 0.5808, 0.4238, 0.3651], ["O", 0.3671, 0.9015, 0.3536], ["B", 0.3024, 0.8597, 0.465], ["N", 0.679, 0.1244, 0.6479], ["O", 0.7595, 0.9213, 0.721], ["B", 0.4754, 0.8472, 0.3103], ["N", 0.6523, 0.1246, 0.2124], ["O", 0.4036, 0.4419, 0.7623], ["O", 0.4628, 0.3389, 0.2197], ["Hf", 0.0975, 0.4157, 0.4116], ["Hf", 0.4841, 0.0666, 0.5974], ["Hf", 0.4477, 0.626, 0.7954], ["B", 0.5746, 0.6736, 0.2428], ["O", 0.8659, 0.1542, 0.4706], ["O", 0.3375, 0.83, 0.0413], ["O", 0.9033, 0.9162, 0.1029], ["Hf", 0.0421, 0.108, 0.5515], ["N", 0.986, 0.65, 0.6302], ["Hf", 0.251, 0.922, 0.7317], ["Hf", 0.9979, 0.9121, 0.9416], ["O", 0.3714, 0.5609, 0.9679], ["O", 0.9078, 0.0578, 0.8814], ["O", 0.0274, 0.2824, 0.9602], ["O", 0.5607, 0.7301, 0.9094], ["O", 0.6807, 0.5652, 0.4293], ["O", 0.7322, 0.6242, 0.6523], ["O", 0.6986, 0.3093, 0.4456], ["O", 0.5988, 0.1699, 0.934], ["Hf", 0.134, 0.6996, 0.3002], ["B", 0.5593, 0.0991, 0.3052], ["O", 0.223, 0.6261, 0.1508], ["O", 0.583, 0.9001, 0.5548], ["O", 0.5167, 0.9065, 0.2091], ["O", 0.9347, 0.4192, 0.5341], ["O", 0.665, 0.4143, 0.6622], ["Hf", 0.062, 0.5085, 0.6975], ["O", 0.0689, 0.8587, 0.7688], ["B", 0.7358, 0.372, 0.1163], ["Hf", 0.2616, 0.1712, 0.3542], ["O", 0.6235, 0.5352, 0.8209], ["O", 0.9452, 0.9559, 0.5773], ["Hf", 0.7119, 0.9125, 0.1539], ["O", 0.4302, 0.429, 0.4803], ["O", 0.2405, 0.5385, 0.3444], ["O", 0.1577, 0.2583, 0.505], ["O", 0.1585, 0.8573, 0.1978], ["Hf", 0.477, 0.8942, 0.9315], ["O", 0.1948, 0.304, 0.769], ["N", 0.5247, 0.7381, 0.3491], ["Hf", 0.506, 0.1974, 0.0904], ["N", 0.1795, 0.0998, 0.1804], ["Hf", 0.7246, 0.0723, 0.8279], ["O", 0.9783, 0.8132, 0.3383], ["O", 0.8686, 0.77, 0.8724], ["O", 0.0442, 0.7286, 0.9887], ["O", 0.4284, 0.1126, 0.2651], ["O", 0.1219, 0.044, 0.4015], ["Hf", 0.6106, 0.7274, 0.5209], ["Hf", 0.562, 0.3248, 0.8336], ["Hf", 0.2712, 0.4056, 0.9038], ["Hf", 0.8636, 0.3885, 0.9288], ["O", 0.4573, 0.2258, 0.7109], ["B", 0.6785, 0.5275, 0.7072], ["N", 0.6694, 0.4168, 0.0139], ["O", 0.2038, 0.3903, 0.0706], ["O", 0.5158, 0.5602, 0.2268], ["O", 0.6594, 0.9485, 0.9794], ["O", 0.9123, 0.4206, 0.7612], ["Hf", 0.0262, 0.9797, 0.2486], ["Hf", 0.8684, 0.5892, 0.4924], ["O", 0.4167, 0.0455, 0.0332], ["N", 0.2056, 0.4806, 0.5789], ["Hf", 0.3304, 0.5951, 0.5026], ["N", 0.6667, 0.7242, 0.1588], ["O", 0.0016, 0.5781, 0.3651]]}, "run_times": ["r²SCAN and HSE06 on the channel's crystal in our DFT code (4 atoms): 11 s on 16 vCPUs (Intel Xeon).", "melt, quench and vibrations of the glass with PET-MAD, 6 runs (109 atoms): 2,506 to 2,654 s each on 4 vCPUs (AMD EPYC).", "r²SCAN relaxation of the glass in our DFT code, 6 runs (109 atoms): 386 to 775 s each on 16 vCPUs (Intel Xeon).", "levels of the glass in our DFT code, once with HSE06 and twice with dielectric-dependent PBE0, 6 runs (109 atoms): 674 to 2,979 s each on 16 vCPUs (Intel Xeon).", "melt and quench of the insulator on the channel with PET-MAD, 10 runs (288 atoms): 942 to 2,971 s each on 16 vCPUs (AMD EPYC, Intel Xeon).", "r²SCAN relaxation of the stack in our DFT code, 10 runs (378 atoms): 438 to 1,867 s each on 16 vCPUs (AMD EPYC, Intel Xeon)."]}